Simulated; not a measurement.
{"formula": "RaUSi2O8", "space_group": "Cmcm", "property": "refractive index and optical absorption", "method": {"name": "r²SCAN by independent particles, moved to HSE06's gap, without excitons, local fields, phonons or spin–orbit coupling", "program": "dft", "known_error": "In our tests on 54 crystals with direct gaps over 1.2 eV, it missed the refractive index measured below the gap by 3% on average, while Abbe numbers were about a quarter too high, and absorption near the edge was often only half the measured."}, "notes": ["The onsets share the error of HSE06's gap.", "Coordinates of k are in the reciprocal axes of the conventional cell.", "The remaining notes are on the crystal's structure and ground state.", "Nearly all the compounds of Ra from which the hull is built are copies of like elements' compounds, so a missing competing phase is likelier than usual.", "Where empty 5f levels set the gap, that in r²SCAN can be far narrower than a hybrid functional's, and we haven't tested it against measurement.", "With spin–orbit coupling a gap in r²SCAN is usually too narrow, so it needn't be nearer the real one than the gap without."], "caution": "Some of these results are doubtful; see the notes after them.", "values": {"refractive_index_at_long_wavelengths": 1.73, "electronic_permittivity": 3.01, "refractive_index_at_589_nm": 1.76, "refractive_index_at_589_nm_by_polarisation": {"along a": 1.73, "along b": 1.81, "along c": 1.72}, "birefringence_at_long_wavelengths": 0.093, "birefringence_at_589_nm": 0.093, "abbe_number": 48, "onset_of_direct_absorption_at_1_per_μm_eV": 4.91, "onset_above_band_gap_eV": 0.3, "onset_of_direct_absorption_at_10_per_μm_eV": 5.38, "direct_absorption_at_589_nm_per_μm": 0, "efficiency_of_an_ideal_solar_cell_0.5_μm_thick_by_direct_absorption_percent": 0.0}, "structure": {"cell": {"a": 5.742, "b": 16.644, "c": 7.647}, "sites": [["Ra", "4c", 0, 0.2877, 0.25], ["U", "4c", 0, 0.6201, 0.25], ["Si", "8f", 0, 0.0945, 0.5403], ["O", "4a", 0, 0, 0], ["O", "4c", 0, 0.5117, 0.25], ["O", "4c", 0, 0.7303, 0.25], ["O", "4c", 0, 0.8931, 0.25], ["O", "16h", 0.229, 0.1382, 0.0385]], "relaxed_in": "r²SCAN", "starting_structure": "a guess, made by putting other elements into another crystal's structure, with its cell estimated from like compounds, by learned potentials and a fit to DFT's volumes"}, "ground_state": {"method": "r²SCAN", "program": "dft", "energy_above_hull_meV_per_atom": 0, "magnetic_order": "none"}, "notes_on_the_results": {"notes": ["Every transition is moved up by 1.86 eV, which makes the least direct gap 4.63 eV, as in HSE06. The band gap in HSE06 is 4.61 eV, and without phonons nothing is absorbed between the two.", "The transition across r²SCAN's least direct gap, at the zone-boundary point k = (0.5, 0.5, 0), is forbidden or nearly so: its Kane energy 2|p|²/m is under 0.01 eV. No transition at that point up to 3.0 eV higher has a mean Kane energy of 1 eV.", "Some polarisation reaches 1 per μm at 4.89 eV, and at 5.32 eV all of them do, a spread of 0.43 eV. By axis, it is first reached at 4.89 eV along a, 5.32 eV along b and 4.96 eV along c.", "Up to 12 eV, the mean ε₂, smoothed by 0.1 eV, has peaks of 1.2 at 6.3 eV, 1.6 at 8.0 eV, 1.6 at 9.1 eV and 3.9 at 11.3 eV.", "With an empty 5f shell, the real absorption can begin far under HSE06's gap. UO₃'s begins about 1 eV under it (Wei et al., Chem. Sci. 16, 6744, 2025), and uranyl salts absorb from 2.5 eV (Skrodzki et al., Sci. Rep. 8, 11629, 2018), though our HSE06 gives UO₂F₂ a gap of 5.0 eV. If p, d or f levels of uranium form a band edge, spin–orbit coupling mixes them, which can brighten a weak or forbidden transition, though not one that parity forbids, and can shrink the spread between polarisations. r²SCAN misplaces the f levels of uranium, so the transitions from or to them are unreliable.", "Spin–orbit coupling, which is left out, narrows the least direct gap by 0.26 eV, and may move the onsets by as much.", "A uranyl group also absorbs light from about 2.5 eV (Skrodzki et al., 2018, Sci. Rep. 8, 11629), by an excitation within the group, which a band gap leaves out."]}, "run_times": {"this_property": ["HSE06 single point with band energies (24 atoms, 36 k-points, bands at 5 k-points): 4.0 min on 32 vCPUs (Intel Xeon).", "r²SCAN single point with independent-particle optics, 2 runs (24 atoms, 48 k-points): 45 s (1 k-point for the optics, 73 empty bands) and 13 min (111 empty bands, k·p interpolation between the k-points) on 4 vCPUs (Intel Xeon).", "Together these used 3.0 vCPU-hours."]}}